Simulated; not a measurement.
{"formula": "NiIr3", "space_group": "R-3m", "property": "orbital make-up of the electronic states", "method": {"name": "r²SCAN, with Löwdin's projections of the states", "program": "our DFT code", "known_error": "In our tests on 61 crystals, our DFT code and VASP agreed within 0.05 eV on a centre and 1 point on a share nine times in ten, but another choice of orbitals often changes a share by 10 to 60% of itself, and typically moves a centre by 0.1 eV, or by 0.3 for an early metal's d and 0.7 for a metal's p."}, "notes": ["Our DFT code projects the states on free atoms' orbitals, made orthogonal by Löwdin's method, and our own script averages over energy, so counts and shares are approximate.", "A shell's centre is the mean energy of the middle 80% of its filled states, over all its element's atoms, and its marks are the means around their 10% and 90% points. Its count includes its share of the bonds, so a formally empty shell has one too.", "Energies are from the Fermi level, and states are counted down to −12 eV. A shell may have gaps between its marks, so its centre is a mean and needn't be a level. Weight in a distant band can pull a mark far out, and the centre too.", "Densities of states are of both spins, and are converged to about 5%, except beside narrow peaks and in dips. Those at the Fermi level are averaged over about 0.1 eV, so beside a steep edge they take in its tail.", "The rest of the states lies in shells that aren't named, such as most elements' outer s, or in no orbital, as between the atoms. Most metals' empty p shells aren't projected on, so their neighbours' counts and shares take in part of that weight.", "These states are calculated without spin–orbit coupling, which would split Ir 5d.", "The remaining notes are on the crystal's structure and ground state.", "r²SCAN can give a metal moments that are too large, or that the real one lacks, and can choose the wrong order."], "caution": "The crystal's structure or ground state is in some doubt; see the notes after the results.", "values": {"filled_shells": {"Ni 3d": {"electrons_per_atom": 8.7, "centre_eV": -2.08, "lower_mark_eV": -4.2, "upper_mark_eV": -0.6}, "Ir 5d": {"electrons_per_atom": 7.9, "centre_eV": -3.91, "lower_mark_eV": -6.9, "upper_mark_eV": -0.9}}, "states_at_the_fermi_level_per_eV_per_atom": 0.99, "mean_states_per_eV_per_atom_in_ranges_from_the_fermi_level": {"−1.5 to 0 eV": 1.23, "−0.3 to 0 eV": 1.07, "0 to 0.3 eV": 1.06, "0 to 1.5 eV": 0.93}, "shares_at_the_fermi_level_percent": {"Ir 5d": 63, "Ni 3d": 31, "the rest": 5}, "states_at_the_fermi_level_per_eV_per_atom_of_its_element": {"Ni 3d": 1.25, "Ir 5d": 0.83}}, "structure": {"cell": {"a": 2.693, "c": 25.709}, "sites": [["Ni", "3a", 0, 0, 0], ["Ir", "3b", 0, 0, 0.5], ["Ir", "6c", 0, 0, 0.2533]], "relaxed_in": "r²SCAN", "starting_structure": "a calculated one from the Alexandria database"}, "ground_state": {"method": "r²SCAN", "program": "our DFT code", "energy_above_hull_meV_per_atom": 32, "magnetic_order": "ferromagnetic", "kind_of_order_is_decided_in_this_method": false}, "notes_on_the_results": {"notes": ["Within 1.5 eV of the Fermi level the density of states, per eV and atom and averaged over about 0.1 eV, is highest (1.56) at −1.20 eV. Within 1.5 eV of the Fermi level it is lowest (0.35) at the upper end of that range.", "The remaining notes are on the crystal's structure and ground state.", "Another structure of this formula, one from the Materials Project in space group I4/mmm, lies 14 meV per atom below the crystal.", "The magnetic order is undecided, since the lowest states are too close to rank with confidence."]}, "run_times": {"this_property": ["Our DFT code, r²SCAN single point with density of states (4 atoms, 15×15×15 k-mesh, 28×28×28 k-mesh for the density of states, spin-polarised): 51 s on 16 vCPUs (AMD EPYC)."]}}